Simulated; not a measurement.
{"formula": "C7H15NO5", "space_group": "P2_1", "property": "Bader charges", "method": {"name": "r²SCAN+rVV10, with Bader's analysis of the density", "program": "our DFT code", "known_error": "In our tests on over 100 crystals, our DFT code's and VASP's mean charges of an element differed by 0.01 e in the median, and by about 0.3 e at most, in perchlorates, where our DFT code's match a calculation with all the electrons."}, "notes": ["Sites are numbered by element in the order of the structure's list, and are given only where an element's atoms differ by 0.05 e or more.", "A Bader charge is not an oxidation state: in a salt it's usually smaller, and in an alloy it also counts how the atoms share the space.", "Our own script averages the atoms' charges, and gives any maximum of the density on a bond between two like atoms of a non-metal or metalloid to those atoms.", "The remaining notes are on the crystal's structure and ground state.", "In a crystal of molecules, the gap in r²SCAN+rVV10 was typically 35 to 45% narrower than by G₀W₀ in our tests."], "structure": {"cell": {"a": 5.089, "b": 7.163, "c": 11.08, "beta": 91.62}, "sites": [["C", "2a", 0.0045, 0, 0.1257], ["C", "2a", 0.0944, 0.7986, 0.143], ["C", "2a", 0.1523, 0.7611, 0.2762], ["C", "2a", 0.2055, 0.1375, 0.1754], ["C", "2a", 0.2452, 0.8756, 0.547], ["C", "2a", 0.3647, 0.8961, 0.3232], ["C", "2a", 0.4549, 0.8608, 0.4528], ["H", "2a", 0.0285, 0.2842, 0.6738], ["H", "2a", 0.034, 0.5282, 0.9699], ["H", "2a", 0.0625, 0.2034, 0.8871], ["H", "2a", 0.1342, 0.524, 0.3586], ["H", "2a", 0.1154, 0.1176, 0.3584], ["H", "2a", 0.1819, 0.5197, 0.8291], ["H", "2a", 0.1359, 0.2814, 0.1727], ["H", "2a", 0.3157, 0.905, 0.7908], ["H", "2a", 0.3261, 0.82, 0.0016], ["H", "2a", 0.3881, 0.1296, 0.1264], ["H", "2a", 0.388, 0.4589, 0.5218], ["H", "2a", 0.4313, 0.1809, 0.3331], ["H", "2a", 0.4746, 0.0417, 0.8752], ["H", "2a", 0.4535, 0.2234, 0.5439], ["H", "2a", 0.4662, 0.3792, 0.7345], ["O", "2a", 0.0562, 0.9847, 0.5255], ["O", "2a", 0.2414, 0.5762, 0.2933], ["O", "2a", 0.2753, 0.7819, 0.6436], ["O", "2a", 0.3309, 0.7592, 0.0816], ["O", "2a", 0.3365, 0.9471, 0.8742], ["N", "2a", 0.2738, 0.0938, 0.3046]], "relaxed_in": "r²SCAN+rVV10", "starting_structure": "a measured one from the Crystallography Open Database"}, "values": {"mean_charges_e": {"C": 0.48, "H": 0.27, "O": -1.25, "N": -1.12}, "charges_of_unlike_sites_e": {"C1": 0.0, "C2": 0.51, "C3": 0.57, "C4": 0.27, "C5": 1.72, "C6": 0.29, "C7": -0.03, "H1": 0.02, "H2": 0.06, "H3": 0.06, "H4": 0.63, "H5": 0.48, "H6": 0.01, "H7": 0.09, "H8": 0.62, "H9": 0.64, "H10": 0.06, "H11": 0.08, "H12": 0.52, "H13": 0.63, "H14": 0.05, "H15": 0.05, "O1": -1.28, "O2": -1.2, "O3": -1.29, "O4": -1.21, "O5": -1.25}, "mean_basin_volumes_Å3": {"C": 6.8, "H": 4.2, "O": 16.1, "N": 10.3}}, "ground_state": {"method": "r²SCAN+rVV10", "program": "our DFT code", "energy_above_hull_meV_per_atom": 114, "magnetic_order": "none"}, "run_times": {"this_property": ["Our DFT code, r²SCAN+rVV10 single point with Bader charges (56 atoms, 96 k-points): 21 s on 16 vCPUs (AMD EPYC)."]}}